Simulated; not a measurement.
{"series": "Selective deposition: Ru(dmpd)₂ [bis(2,4-dimethylpentadienyl)ruthenium], after each inhibitor, on two surfaces. The first is bare Cu(111), and the second is methylated amorphous SiO₂ (a model of SiOCH), with 2.8 Si–CH₃ and 1.4 OH per nm²", "what_changes": "the inhibitor", "about": "These values are gathered from the members' own records, and the series may have further members that aren't given here. A pair of members is compared in the methods that have both. The methods disagree on it if two put it in opposite orders, each by more than any stated margin, and it's otherwise too close to tell if one is within that margin. Signs are counted likewise. A percentage is null where the mean size is within the margin. Agreement between methods doesn't show that they're right.", "quantities": [{"quantity": "the inhibitor's binding energy on the first clean surface less that on the second, in eV, which is negative where the first binds it more strongly", "methods_and_checks": ["Plane-wave PAW DFT, on periodic slabs. Learned potentials quenched any glass and proposed the poses and paths, and r²SCAN+rVV10 refined the lowest, so it gives the structures, bond lengths and charges. The other functionals' energies are single points on those structures, with hybrids only where the slab has a gap. A lower pose or path may exist, and only a few sorts of first reaction were searched. This method's transition states missed our check against measurements: r²SCAN+rVV10 put 18 of 19, mostly of small molecules on silicon and metals, lower against the gas than experiments do, and was off by 0.38 eV on average (76% of their mean size, or 3.7 decades in a rate at 250 °C), and rev-vdW-DF2 by 0.30 eV (59%). A second check judged r²SCAN+rVV10's mean errors by pass marks that we fixed beforehand. Its measurements are mostly of small molecules, and its desorptions mostly of weakly bound ones, near 200 K. The 55 free-energy barriers to desorption from metals were 22% off, mostly too high, which passes, but is no better than guessing one value for all (rev-vdW-DF2 was 30% off, mostly too low, and misses). Without Au and Ag r²SCAN+rVV10's error is 32%, which would miss. The 31 on bare oxides and graphite were 18% off, which passes (rev-vdW-DF2 was 29% off, and misses). The 20 prefactors of desorption were 1.5 decades off, mostly too high, which only just passes, but is no better than guessing one value for all. The 16 free-energy barriers to a first reaction on metals were 26% off, mostly too low, which misses (rev-vdW-DF2 was 26% off, mostly too low, and misses). The 14 free-energy barriers to a layer's decomposition on metals were 51% off, mostly too high, which misses, and is no better than guessing one value for all (rev-vdW-DF2 was 50% off, and misses). The worst was four times too high, in a perfect layer that left its fragments no free site, and 3 more layers gave no value. The 10 chances that a precursor reacts at a collision were 4.2 decades off, too high in 8, which misses, and is no better than guessing one value for all (rev-vdW-DF2 was 4.0 decades off, too high in 8, and misses). About half of those references are our estimates from the dose that saturates a face, whereas the calculation is for its best site. The 12 chances that H₂ or CH₄ reacts at a collision with a metal were 1.6 decades off, too high in 12, which passes (rev-vdW-DF2 was 1.0 decades off, too high in 10, and passes). The 43 full layers' densities were 27% off, which misses. On metals the outcome was right for 42 of 43 molecules that react on heating, and 18 of 27 that leave whole, which misses. Another 5 of its slowest cases hadn't ended. No rate was checked for a precursor of Mo, Ru or Hf, on a native oxide, or for any precursor on a layer. These are calculated steps on ideal slabs, and no forecast of whether or where a film grows, even where the methods agree. A rule that we built on such steps called 22 of 50 published cases of selective deposition rightly (44%), where always saying “no selectivity” gets 25."], "members": [{"member": "SiMe₃(NMe₂) [(dimethylamino)trimethylsilane]", "r²SCAN+rVV10": -0.09, "rev-vdW-DF2": 0.13, "optB88-vdW": 0.17}]}]}